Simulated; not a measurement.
{"formula": "Ba2ZnGe2O7", "space_group": "P-42_1m", "property": "point defect", "of": {"defect": "Ge vacancy"}, "method": {"name": "r²SCAN supercell at one k-point, searched from several starting structures in PBEsol, corrected for its size, and set against HSE06's band edges", "program": "VASP 6.6.1, with our DFT code for the band edges and the permittivity, and pydefect 0.10.1 for the correction", "known_error": "This sort of defect wasn't checked systematically, but donors' levels deeper than 0.1 eV were 0.4 eV from measured ones on average, and anion vacancies' 0.6 eV; formation energies were 0.5 eV off for Schottky and Frenkel pairs, nearly all in halides, and a like calculation of neutral oxygen vacancies was 0.8 eV off."}, "notes": ["Charges from +4 to −4 were calculated, in a supercell of 48 atoms whose images lie 10.1 Å apart. There, at one mean-value k-point, away from Γ, VASP relaxed 69 defect structures with PBEsol, and then, with r²SCAN, the best at each charge that the defect held. A relaxation stops, often at its first step in the second functional, once it is predicted to gain under 4 meV more in the first or 8 meV in the second, and that gain is counted. One that runs out of steps may have up to 50 meV left. The size correction (after Kumagai and Oba) uses a static permittivity of 7.9 to 9.5 by axis.", "Only the nearest neighbours are listed, so longer bonds may be left out.", "The remaining notes are on the crystal's structure and ground state.", "The gap in r²SCAN is typically 20 to 30% too narrow, by our tests."], "caution": "Some of these results are doubtful; see the notes after them.", "values": {"stable_charges": null, "transition_levels": null, "formation_energy_with_fermi_level_at_valence_band_top_eV": null, "formation_energy_with_fermi_level_in_mid_gap_eV": null}, "structure": {"cell": {"a": 8.364, "c": 5.574}, "sites": [["Ba", "4e", 0.1652, 0.6652, 0.4924], ["Zn", "2a", 0, 0, 0], ["Ge", "4e", 0.3587, 0.8587, 0.0387], ["O", "2c", 0, 0.5, 0.8421], ["O", "4e", 0.3614, 0.8614, 0.7295], ["O", "8f", 0.0798, 0.183, 0.8134]], "relaxed_in": "r²SCAN", "starting_structure": "a calculated one from the Materials Project"}, "ground_state": {"method": "r²SCAN", "program": "our DFT code", "energy_above_hull_meV_per_atom": 0, "magnetic_order": "none"}, "notes_on_the_results": {"notes": ["The band edges are HSE06's, by our DFT code, 5.0 eV apart. Aligned by the mean electrostatic potential, HSE06's valence-band top lies 0.92 eV below r²SCAN's, and its conduction-band bottom 0.37 eV above r²SCAN's, whose gap is 3.75 eV with the supercell's settings. Unless it is said below, a deep level stays put while those edges move, so its depth changes by that edge's shift.", "The defect's levels aren't settled, since at a charge of −2 and −3 the whole cell rearranged. Started from the same rearrangement, the perfect supercell gains nothing that matters in PBEsol, so the rearrangement is the defect's own, and reaches too far for this cell.", "The study goes on without counting those runs of the defect, so none of the numbers below is settled. As the Fermi level rises through the gap, the defect's charge goes from +3 to +2, then +1, then 0, then −1, then −2, then −4. (+3/+2) lies 0.44 eV above the valence-band top and 4.60 eV below the conduction-band bottom. (+2/+1) lies 0.94 eV above the valence-band top and 4.10 eV below the conduction-band bottom. (+1/0) lies 2.06 eV above the valence-band top and 2.98 eV below the conduction-band bottom. (0/−1) lies 2.68 eV above the valence-band top and 2.36 eV below the conduction-band bottom. (−1/−2) lies 3.32 eV above the valence-band top and 1.72 eV below the conduction-band bottom. (−2/−4) lies 4.02 eV above the valence-band top and 1.02 eV below the conduction-band bottom. It takes more than one electron at once (negative U), and there the charge −3 lies 0.32 eV higher.", "At a charge of −4, one Ba atom nearby moves 2.0 Å towards the site, and then has 6 O at 2.49 to 2.96 Å. At a charge of −2, one O atom nearby moves 1.5 Å, and then has 1 O at 1.49 Å, while one other O atom moves 1.0 Å away from the site. At a charge of −1, with one unpaired electron and 93% of the atoms' spin on two O, one O atom nearby moves 1.7 Å, and then has 1 O at 1.35 Å, while one other O atom moves 0.9 Å away from the site. At a charge of 0, one O atom nearby moves 2.2 Å, into the empty site, and then has 2 O at 1.49 Å. At a charge of +1, with one unpaired electron and 74% of the atoms' spin on two O, one O atom nearby moves 2.0 Å, into the empty site, and then has 2 O at 1.33 to 1.42 Å.", "Formation energy, not settled: 4.64 eV with the Fermi level in mid-gap (1.19 eV at the valence-band top and −1.47 eV at the conduction-band bottom), under the conditions of growth that favour the defect most, with a chemical potential, counted from the element at 0 K, of −4.08 eV for Ge, in equilibrium with O₂ gas at 1000 K and 1 bar, solid ZnO from the Materials Project and solid Ba₂GeO₄ from the Materials Project. Under the conditions that favour it least, it costs 4.08 eV more. Where the energy is below zero, the defect would form until it had moved the Fermi level.", "At a charge of −1 the defect can capture a hole from the valence-band top, which frees 2.68 eV. Its luminescence isn't settled, since its levels aren't, so these numbers are only for information. The atoms then rearrange, by 14.3 amu^½ Å in mass-weighted distance, and give 1.80 eV to phonons, so the emission peaks at 0.89 eV. Of that relaxation, 0.36 eV is the correction for the cell's size, mostly for the ions' polarisation beyond it. The motion and its forces are only those within the cell. An atom moves by 1.5 Å or more, so that distance is too long if a like site lies nearer. By the forces that set off that motion, the phonons' mean energy is 21 meV, and so the Huang–Rhys factor is 84. That makes the band 0.46 eV wide at half its height in the cold, and 0.74 eV at 300 K. The two states' parabolas cross 0.11 eV up, which is the classical barrier to capture without light. Any error in HSE06's gap passes into these energies.", "At a charge of −2 and −3 at least one starting structure didn't settle, or rearranged the whole cell, and is left out. At a charge of −2 or above, the vacancy's holes can bond the anions around it in many ways. So further starting structures brought those anions together, or moved one towards the empty site. The most promising new structures, if any, were also relaxed in r²SCAN, and count where it finds them clearly lower. A still lower one isn't ruled out.", "These further numbers aren't settled. States at a charge of −2 and −3 aren't counted, since the whole cell rearranged. If they are counted, then by r²SCAN's own states, at +4, +3, +2, +1, 0, −1, −2, −3 and −4, (−1/−2) lies 1.94 eV below the conduction-band bottom, (−2/−4) lies 0.91 eV below the conduction-band bottom and the uncounted state at a charge of −3 misses being stable by 0.12 eV."]}, "run_times": {"this_property": ["Our DFT code, r²SCAN single point (24 atoms, 24 k-points): 20 s on 4 vCPUs (AMD EPYC).", "Our DFT code, HSE06 single point (24 atoms, 16 k-points): 74 s on 16 vCPUs (AMD EPYC).", "Our DFT code, r²SCAN single point with band energies (24 atoms, 54 k-points, bands at 4 k-points): 30 s on 4 vCPUs (AMD EPYC).", "Our DFT code, r²SCAN DFPT Γ-point phonons, permittivity and Born charges with their ground state (24 atoms, 24 k-points, further k-points of its own for the field's response): 79 s on 16 vCPUs (AMD EPYC).", "pydefect, finite-size charge corrections, 69 runs: 2 to 3 s each on 4 vCPUs, summing to 2.5 min.", "Its runs, timed or not, include those on the perfect crystal, and any on an element, but not those behind its hull of competing phases."]}}